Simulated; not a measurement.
{"formula": "Sc3HfZn8", "space_group": "P3m1", "property": "magnetic moments under pressure", "method": {"name": "r²SCAN, from cells of slightly less and more volume with the shape and atoms relaxed, at 0 K", "program": "dft", "known_error": "In our tests of r²SCAN on three strongly magnetic metals, the net moment's fall with pressure was within 12% of the measured one in two of them, but three times too small in YFe₂, and in 29 crystals whose d ln m/d ln V was 1 or more, another meta-GGA found no magnetic order in half, and typically differed by a factor of two in the rest."}, "notes": ["The values leave out spin–orbit coupling.", "The remaining notes are on the crystal's structure and ground state.", "r²SCAN can give a metal moments that are too large, or that the real one lacks, and can choose the wrong order."], "structure": {"cell": {"a": 5.209, "c": 8.387}, "sites": [["Sc", "1a", 0, 0, 0], ["Sc", "1a", 0, 0, 0.3772], ["Sc", "1b", "1/3", "2/3", 0.5067], ["Hf", "1b", "1/3", "2/3", 0.8757], ["Zn", "1c", "2/3", "1/3", 0.438], ["Zn", "1c", "2/3", "1/3", 0.9381], ["Zn", "3d", 0.4954, 0.5046, 0.1876], ["Zn", "3d", 0.8373, 0.1627, 0.6908]], "relaxed_in": "r²SCAN", "starting_structure": "a calculated one from the Alexandria database"}, "values": {"log_moment_slope_with_log_volume": 0.98, "hydrostatic_bulk_modulus_GPa": 97.4}, "ground_state": {"method": "r²SCAN", "program": "dft", "energy_above_hull_meV_per_atom": 29, "magnetic_order": "ferromagnetic"}, "notes_on_the_results": {"notes": ["With 2% less and more volume (steps of 0.02 in ln V), and the shape and atoms relaxed, in the same magnetic order, the pressure changes by +2.04 and −1.86 GPa, which is a bulk modulus of 97.4 GPa. Each 1% of volume changes a by 0.33% and c by 0.34%.", "The integral of the spin density's size, which is 0.19 μB per atom, changes by −1.89% when squeezed and by +2.01% when stretched, so d ln m/d ln V is 0.98. The net moment changes by −0.038 and +0.041 μB per formula unit."]}, "run_times": {"this_property": ["r²SCAN relaxation in a fixed cell, 5 runs (12 atoms, 450 k-points, spin-polarised): from 43 s (4 steps) to 1.8 min (3 steps) on 16 vCPUs, summing to 6.1 min."]}}